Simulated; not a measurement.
{"formula": "MgPSeS2", "space_group": "C2/m", "property": "surface energy and band edges", "of": {"face": "(0 0 1)", "termination": "Se, with 2 S at 0.14 Å beneath it as cut"}, "method": {"name": "r²SCAN+rVV10 on a slab, with HSE06 for the band edges that are marked so", "program": "dft", "known_error": "In our tests on ten faces, ionisation energies were on average 0.4 eV off in HSE06 and 0.8 in r²SCAN, and up to 1.1 and 1.7 too low (MgO), and seven faces' affinities 0.3 and 0.4 eV off on average, and up to 0.9 and 1.2; the surface energy is untested."}, "notes": ["Layers, chains or molecules can stay where the learned potential left them, with forces under the limit, so the outer atoms' moves are unsure.", "The cut breaks no bond between nearest neighbours.", "The slab is bare and stoichiometric. A learned potential (PET-OMat) chose its cut and starting positions, from which r²SCAN+rVV10 relaxed it, with its middle held. A reconstruction may have been missed.", "The remaining notes are on the crystal's structure and ground state.", "The gap in r²SCAN+rVV10 is typically 20 to 30% too narrow, by our tests."], "structure": {"cell": {"a": 6.222, "b": 10.607, "c": 6.987, "beta": 106.26}, "sites": [["Mg", "4g", 0, 0.1696, 0], ["P", "4i", 0.4397, 0, 0.836], ["Se", "4i", 0.2545, 0, 0.2606], ["S", "8j", 0.2409, 0.3385, 0.239]], "relaxed_in": "r²SCAN+rVV10", "starting_structure": "a calculated one from the Open Quantum Materials Database", "slab": {"atoms": 30, "thickness_A": 20.1, "surface_cell": {"a": 6.15, "b": 6.15, "gamma": 119.2}}}, "values": {"surface_energy_J_per_m2": 0.12, "cleavage_energy_meV_per_A2": 15.1, "ionisation_energy_eV": 6.56, "electron_affinity_eV": 3.75, "ionisation_energy_hse06_eV": 6.92, "electron_affinity_hse06_eV": 3.47, "gap_at_face_eV": 2.8, "tensile_surface_stress_averaged_over_directions_N_per_m": 0.0, "outer_atoms_move_out_from_slab_middle_A": {"Se": 0.03}}, "ground_state": {"method": "r²SCAN+rVV10", "program": "dft", "energy_above_hull_meV_per_atom": 5, "magnetic_order": "none"}, "run_times": {"this_property": ["The learned potential PET-OMat, first guess at the structure, which DFT may not use (10 atoms): 9 s on 4 vCPUs (AMD EPYC).", "The learned potential PET-OMat, screening and relaxations of candidate slabs (at most 128 atoms, 15 faces): 3.6 min on 16 vCPUs (AMD EPYC).", "r²SCAN+rVV10 relaxation in a fixed cell, 2 runs (9 k-points, cell with vacuum): 16 s (20 atoms, 6 steps) and 21 s (30 atoms, 2 steps) on 16 vCPUs (Intel Xeon).", "r²SCAN+rVV10 single point, 2 runs (20 atoms, cell with vacuum): 8 s (4 k-points) and 21 s (16 k-points) on 4 vCPUs.", "r²SCAN+rVV10 single point (30 atoms, 16 k-points, cell with vacuum): 13 s on 16 vCPUs (Intel Xeon).", "r²SCAN+rVV10 single point (10 atoms, 4×4×4 k-mesh): 10 s on 4 vCPUs (AMD EPYC).", "r²SCAN+rVV10 single point with band energies (30 atoms, 16 k-points, bands at 13 k-points, cell with vacuum): 28 s on 16 vCPUs (Intel Xeon).", "r²SCAN+rVV10 single point with band energies, 2 runs (10 atoms, bands at 1 k-point): 7 s (45 k-points) and 7 s (36 k-points) on 4 vCPUs (Intel Xeon).", "HSE06 single point with band energies (10 atoms, 45 k-points, bands at 3 k-points): 15 s on 16 vCPUs (AMD EPYC).", "HSE06 single point (20 atoms, 4 k-points, cell with vacuum): 22 s on 16 vCPUs (Intel Xeon).", "Together these used 93 vCPU-minutes."]}}